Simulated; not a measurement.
{"formula": "MgAs2Se4", "space_group": "R-3m", "property": "infrared spectrum", "method": {"name": "r²SCAN+rVV10, from the harmonic vibrations at Γ and the Born charges, with the response to a field in r²SCAN", "program": "dft", "known_error": "In our tests of r²SCAN on 200 measured infrared and Raman lines of 41 crystals, half of the frequencies were within 1.6% and nine in ten within 7%, soft ones worst, but no intensity was compared with a measurement."}, "notes": ["By symmetry, the optical modes are 3A1g + 3Eg, seen in Raman spectra alone; and 3A2u + 3Eu, seen in infrared spectra alone.", "Only a few kinds of bond are examined in naming a mode's motion, so it may also stretch others.", "The lines are at their harmonic, transverse frequencies. Stability away from Γ wasn't calculated. Intensities are areas, averaged over directions and for a mole of the formula as it's written. A relative one has the largest as 100, and is null where symmetry forbids the line. Brackets give the direction of the field that is absorbed. Only the main shares of the kinetic energy are given."], "caution": "The crystal's structure or ground state is in some doubt; see the notes after the results.", "values": {"infrared_active_lines": 6, "strongest_line_cm-1": 60, "its_intensity_km_per_mol": 3241, "total_intensity_km_per_mol": 5733, "highest_polar_longitudinal_frequency_cm-1": 310, "lines": [{"frequency_cm-1": 43, "symmetry": "Eg", "relative_intensity": null, "raman_active": true, "kinetic_energy": "As 65%, Se 35%"}, {"frequency_cm-1": 60, "symmetry": "Eu (⊥ c)", "relative_intensity": 100, "raman_active": false, "kinetic_energy": "As 59%, Se 40%", "motion": "stretches As–Se"}, {"frequency_cm-1": 75, "symmetry": "A1g", "relative_intensity": null, "raman_active": true, "kinetic_energy": "Se 63%, As 37%"}, {"frequency_cm-1": 81, "symmetry": "Eg", "relative_intensity": null, "raman_active": true, "kinetic_energy": "Se 77%, As 23%", "motion": "stretches As–Se"}, {"frequency_cm-1": 131, "symmetry": "Eu (⊥ c)", "relative_intensity": 38, "raman_active": false, "kinetic_energy": "Se 77%, Mg 16%"}, {"frequency_cm-1": 135, "symmetry": "A2u (∥ c)", "relative_intensity": 3, "raman_active": false, "kinetic_energy": "Se 89%"}, {"frequency_cm-1": 154, "symmetry": "Eg", "relative_intensity": null, "raman_active": true, "kinetic_energy": "Se 88%"}, {"frequency_cm-1": 174, "symmetry": "A1g", "relative_intensity": null, "raman_active": true, "kinetic_energy": "Se 100%"}, {"frequency_cm-1": 218, "symmetry": "Eu (⊥ c)", "relative_intensity": 15, "raman_active": false, "kinetic_energy": "Mg 78%, Se 19%", "motion": "stretches Mg–Se"}, {"frequency_cm-1": 229, "symmetry": "A2u (∥ c)", "relative_intensity": 12, "raman_active": false, "kinetic_energy": "As 44%, Se 38%, Mg 17%", "motion": "stretches As–Se"}, {"frequency_cm-1": 251, "symmetry": "A1g", "relative_intensity": null, "raman_active": true, "kinetic_energy": "As 63%, Se 37%", "motion": "stretches As–Se"}, {"frequency_cm-1": 286, "symmetry": "A2u (∥ c)", "relative_intensity": 10, "raman_active": false, "kinetic_energy": "Mg 75%, As 17%", "motion": "stretches Mg–Se"}]}, "structure": {"cell": {"a": 3.814, "c": 37.584}, "sites": [["Mg", "3a", 0, 0, 0], ["As", "6c", 0, 0, 0.4227], ["Se", "6c", 0, 0, 0.1267], ["Se", "6c", 0, 0, 0.2917]], "relaxed_in": "r²SCAN+rVV10", "starting_structure": "a calculated one from the Alexandria database"}, "ground_state": {"method": "r²SCAN+rVV10", "program": "dft", "energy_above_hull_meV_per_atom": 52, "magnetic_order": "none"}, "notes_on_the_results": {"notes": ["The Born charges, as means over directions and each element's atoms, are 3.30 for Mg, 5.06 for As and −3.36 for Se. A line's dipole needn't follow from the mean Born charges, since their principal values run from 1.63 to 6.78 for As and from −4.38 to −0.41 for Se.", "The remaining notes are on the crystal's structure and ground state.", "At its size, the gap in r²SCAN+rVV10 is typically 20 to 40% too narrow, by our tests, and can be under half the real one."]}, "run_times": {"this_property": ["r²SCAN+rVV10 finite-difference Γ-point phonons with their ground state, 2 runs (7 atoms): 31 s (128 k-points) and 2.2 min (675 k-points) on 16 vCPUs (Intel Xeon).", "r²SCAN DFPT permittivity and Born charges with their ground state (7 atoms, 128 k-points, 432-point k-mesh for the density and further k-points of its own for the field's response): 57 s on 16 vCPUs (AMD EPYC).", "Together these used 58 vCPU-minutes."]}}